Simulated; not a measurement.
{"formula": "Ca2ZnAsP", "space_group": "Cmc2_1", "property": "piezoelectric response", "method": {"name": "r²SCAN, from the Berry phases and stresses of strained cells, the Born charges and the vibrations at Γ, at 0 K", "program": "dft", "known_error": "In our tests of r²SCAN on three crystals like wurtzite, d₃₃ was 2 to 20% from the measured one, and a soft crystal's coefficients, or those whose electrons' and atoms' parts largely cancel, can be much further off."}, "notes": ["The coefficients are the independent ones of one domain, in Voigt's notation, with x along a and y in the plane of a and b. e is for a held strain, and d for a free crystal. Both change sign in the inverted crystal.", "The remaining notes are on the crystal's structure and ground state.", "The gap in r²SCAN is typically 20 to 30% too narrow, by our tests."], "structure": {"cell": {"a": 4.108, "b": 15.558, "c": 7.16}, "sites": [["Ca", "4a", 0, 0.0335, 0], ["Ca", "4a", 0, 0.2079, 0.3452], ["Zn", "4a", 0, 0.4044, 0.1561], ["As", "4a", 0, 0.4347, 0.7932], ["P", "4a", 0, 0.169, 0.7381]], "relaxed_in": "r²SCAN", "starting_structure": "a calculated one from the Open Quantum Materials Database"}, "values": {"largest_longitudinal_e_C_per_m2": 0.7, "largest_longitudinal_d_pC_per_N": 13.7, "largest_shear_d_pC_per_N": 22.2, "size_of_hydrostatic_d_pC_per_N": 2.5, "largest_longitudinal_g_mV_m_per_N": 85.1, "largest_thickness_coupling_k2_percent": 4.1, "largest_shear_thickness_coupling_k2_percent": 8.3, "largest_clamped_film_e31f_C_per_m2": 0.9, "largest_harvesting_figure_GPa": 5.4, "e_C_per_m2": {"e15": -0.02, "e24": -0.41, "e31": 0.05, "e32": -0.59, "e33": 0.7}, "d_pC_per_N": {"d15": -0.4, "d24": -13.4, "d31": 0.1, "d32": -11.2, "d33": 13.7}, "elastic_constants_GPa": {"C11": 134, "C12": 35.3, "C13": 32.3, "C22": 96.1, "C23": 35.4, "C33": 79.8, "C44": 30.1, "C55": 45.1, "C66": 43.3}}, "ground_state": {"method": "r²SCAN", "program": "dft", "energy_above_hull_meV_per_atom": 0, "magnetic_order": "none"}, "notes_on_the_results": {"notes": ["The longitudinal e is largest in size along c, at +0.70 C/m². Of that, +0.17 comes from the electrons with the atoms held, and +0.53 from the atoms' shifts, to which the vibration at 246 cm⁻¹ (73% P and 23% Ca, by kinetic energy) gives +0.55.", "A plate's most nearly longitudinal thickness vibration has a coupling k² of up to 4.1%, with the plate's normal along c. Along it, the static permittivity with the cell held is 16.4, and the stiffness against stretching is 80 GPa. A shear thickness vibration's k² is up to 8.3%, with the normal along (x, y, z) = (0.00, 0.51, 0.86). Its motion is along (x, y, z) = (0.00, 0.82, −0.57), with an e of 0.60 C/m² in size and a stiffness at zero field of 26.7 GPa. The static permittivity along that normal is 16.6.", "In a film that its substrate holds in the plane, the transverse coefficient e₃₁,f, which is the charge on its faces for a stretch in the plane, is up to 0.90 C/m² in size, with the film's normal along c. With that normal, e₃₁,f is −0.90 C/m² for a stretch along (x, y, z) = (0.00, 1.00, 0.00), against −0.23 for one across that. Of the −0.90, −0.07 comes from the electrons with the atoms held, and −0.83 from the atoms' shifts, to which the vibration at 246 cm⁻¹ (73% P and 23% Ca, by kinetic energy) gives −0.42. The harvesting figure e₃₁,f²/ε is up to 5.4 GPa, with the normal along c, where the film's relative permittivity is 17.1.", "In size, the largest longitudinal d is 13.7 pC/N, along c. The largest voltage coefficient g of a plate with electrodes on its faces, which is d over the free crystal's permittivity, both along its normal, is 85.1 mV m/N, along c. The largest shear coefficient of any cut is 22.2 pC/N in size, with the field along (x, y, z) = (0.00, 0.53, 0.85), and the shear in a plane that contains the field. The hydrostatic coefficient, which is the polarisation that an equal pressure on all sides gives, is 2.5 pC/N in size. For a field along the polar axis, in whichever sense gives the larger result, the least of the three principal strain coefficients is −11.2 pC/N."]}, "run_times": {"this_property": ["r²SCAN DFPT Γ-point phonons, permittivity and Born charges with their ground state (10 atoms, 144 k-points, further k-points of its own for the field's response): 68 s on 16 vCPUs (AMD EPYC).", "r²SCAN single point with Berry-phase polarisation (10 atoms, 320 k-points): 32 s on 4 vCPUs (AMD EPYC).", "r²SCAN single point with Berry-phase polarisation, 6 runs (10 atoms, 320 k-points): 13 to 16 s each on 16 vCPUs (AMD EPYC), summing to 90 s.", "Together these used 44 vCPU-minutes."]}}